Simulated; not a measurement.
{"formula": "AlV4S8", "space_group": "F-43m", "property": "the band gap in LAK, TASK, mTASK or HLE17, semilocal stand-ins for a hybrid", "method": {"name": "a meta-GGA made for gaps, starting from the crystal as relaxed in r²SCAN", "program": "VASP 6.6.1", "settings": {"functional": "HLE17"}, "run_in": "HLE17", "in_general": "Each meta-GGA is self-consistent on the ground state's structure and magnetic order, without spin–orbit coupling. Against measured gaps, our mean signed errors for s–p semiconductors and for insulators over 4.5 eV were: TASK +0.1 and −0.5 eV, mTASK +0.4 and +0.5, LAK −0.2 and −2.4, HLE17 −0.3 and −1.7, and r²SCAN −0.6 and −2.5. All were low for oxides with empty d shells, and TASK averaged −0.7 in oxides and fluorides. VASP gives the levels, and our own scripts find the band edges. Any check in GPAW calls Libxc through a wrapper of our own for LAK and HLE17, and makes some of its PAW files afresh.", "caveats": ["The ground state's runs didn't search the filling of the open d or f shell, so a state of lower energy, perhaps with a gap, may have been missed.", "HLE17's authors scaled its exchange and correlation empirically, partly to match semiconductors' measured band gaps, and this crystal may have been among those used."]}, "values": {"band_gap_in_HLE17_in_eV": 0, "excess_of_the_least_direct_gap_over_the_band_gap_in_HLE17_in_eV": null}, "structure": {"cell": {"a": 9.701}, "sites": [["Al", "4a", 0, 0, 0], ["V", "16e", 0.3939, 0.3939, 0.3939], ["S", "16e", 0.1346, 0.1346, 0.1346], ["S", "16e", 0.6284, 0.6284, 0.6284]], "relaxed_in": "r²SCAN", "starting_structure": "a calculated one from the Materials Project"}, "notes_on_the_results": {"notes": ["Band gap in HLE17, by VASP, on the structure and in the magnetic order that r²SCAN gave: none, as the valence and conduction bands overlap, by at least 0.04 eV. It is a half-metal, with a gap of 1.46 eV in the minority spin. It keeps the ground state's symmetry and order of moments, so a gapped state with the orbitals or the charges ordered otherwise would be missed.", "Band gap in r²SCAN itself, by our DFT code in the ground state: none, as the valence and conduction bands overlap, by at least 0.33 eV.", "Moments within atomic spheres in HLE17: V 1.80 μB (r²SCAN has 1.15), S 0.16 μB (r²SCAN has 0.07)."]}, "run_times": {"this_calculation": ["VASP, HLE17 ground state and band-edge search, including its r²SCAN start (13 atoms, 5×5×5 k-mesh, spin-polarised): 18 min on 16 vCPUs (AMD EPYC)."]}}